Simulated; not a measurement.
{"series": "Guests put into the same voids of amorphous Co₅₀Ti₅₀", "what_changes": "the guest", "about": "These values are gathered from the members' own records, and the series may have further members that aren't given here. A pair of members is compared in the methods that have both. The methods disagree on it if two put it in opposite orders, each by more than any stated margin, and it's otherwise too close to tell if one is within that margin. Signs are counted likewise. A percentage is null where the mean size is within the margin. Agreement between methods doesn't show that they're right.", "quantities": [{"quantity": "the mean solution energy of an extra atom that was put into a void, against its element, in eV", "methods_and_checks": ["Plane-wave PAW DFT, on paths that a learned potential proposed, in cells of 100 to 120 atoms that learned potentials quenched. The other methods are single points on them, and PBEsol's and RPBE's are scaled to their own volumes. This missed its check. In 16 scored cases in glasses of metals alone, the main method's mean barrier was on average 48% from the measured activation energy of diffusion (Hahn et al., 1987; Dörner and Mehrer, 1991; Sharma et al., 1994; Faupel et al., 2003; Rigoni et al., 2024), and too low in all, where our mark was 20%. So these single hops' barriers and rates shouldn't be taken for those of long-range diffusion. Changes between guests in one glass were off by a mean of 0.18 eV, or 65% of their measured size, and 8 of the 8 over 0.3 eV had the right sign. Ag's mean barrier in CuZr was 32% over a doubtful measurement that we had set aside beforehand. No solution energy was checked. Sites differ, so in nitrides and carbides a case's mean solution energy has a standard error of about 0.24 eV (34% of its typical size), and its mean barrier one of 0.23 eV (18%). In other hosts those are 0.16 eV (26%) and 0.18 eV (16%)."]}, {"quantity": "the mean barrier of the lowest single hop that was found from where it came to rest, in eV", "methods_and_checks": ["Plane-wave PAW DFT, on paths that a learned potential proposed, in cells of 100 to 120 atoms that learned potentials quenched. The other methods are single points on them, and PBEsol's and RPBE's are scaled to their own volumes. This missed its check. In 16 scored cases in glasses of metals alone, the main method's mean barrier was on average 48% from the measured activation energy of diffusion (Hahn et al., 1987; Dörner and Mehrer, 1991; Sharma et al., 1994; Faupel et al., 2003; Rigoni et al., 2024), and too low in all, where our mark was 20%. So these single hops' barriers and rates shouldn't be taken for those of long-range diffusion. Changes between guests in one glass were off by a mean of 0.18 eV, or 65% of their measured size, and 8 of the 8 over 0.3 eV had the right sign. Ag's mean barrier in CuZr was 32% over a doubtful measurement that we had set aside beforehand. No solution energy was checked. Sites differ, so in nitrides and carbides a case's mean solution energy has a standard error of about 0.24 eV (34% of its typical size), and its mean barrier one of 0.23 eV (18%). In other hosts those are 0.16 eV (26%) and 0.18 eV (16%)."]}, {"quantity": "the mean energy at that hop's top, against the guest's element, in eV", "methods_and_checks": ["Plane-wave PAW DFT, on paths that a learned potential proposed, in cells of 100 to 120 atoms that learned potentials quenched. The other methods are single points on them, and PBEsol's and RPBE's are scaled to their own volumes. This missed its check. In 16 scored cases in glasses of metals alone, the main method's mean barrier was on average 48% from the measured activation energy of diffusion (Hahn et al., 1987; Dörner and Mehrer, 1991; Sharma et al., 1994; Faupel et al., 2003; Rigoni et al., 2024), and too low in all, where our mark was 20%. So these single hops' barriers and rates shouldn't be taken for those of long-range diffusion. Changes between guests in one glass were off by a mean of 0.18 eV, or 65% of their measured size, and 8 of the 8 over 0.3 eV had the right sign. Ag's mean barrier in CuZr was 32% over a doubtful measurement that we had set aside beforehand. No solution energy was checked. Sites differ, so in nitrides and carbides a case's mean solution energy has a standard error of about 0.24 eV (34% of its typical size), and its mean barrier one of 0.23 eV (18%). In other hosts those are 0.16 eV (26%) and 0.18 eV (16%)."], "members": [{"member": "Li"}, {"member": "Be"}, {"member": "B"}, {"member": "Na"}, {"member": "Mg"}, {"member": "Al"}, {"member": "Si"}, {"member": "K"}, {"member": "Ti"}, {"member": "V"}, {"member": "Cr"}, {"member": "Mn"}, {"member": "Fe"}, {"member": "Co"}, {"member": "Cu"}, {"member": "Zn"}, {"member": "Ga"}, {"member": "Ge"}, {"member": "Y"}, {"member": "Zr"}, {"member": "Mo"}, {"member": "Ru"}, {"member": "Rh"}, {"member": "Pd"}, {"member": "Ag"}, {"member": "Sn"}, {"member": "Sb"}, {"member": "La"}, {"member": "Hf"}, {"member": "Ta"}, {"member": "W"}, {"member": "Re"}, {"member": "Ir"}, {"member": "Pt"}, {"member": "Au"}, {"member": "Bi"}]}]}